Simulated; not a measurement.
{"formula": "Mg6PdGa3", "space_group": "P2_1/m", "property": "relaxed structure and formation energy", "method": {"name": "r²SCAN", "program": "dft", "known_error": "On alloys and other crystals with few anions or none in our tests, it missed measured formation enthalpies by 0.05 eV per atom and volumes by 1.5% on average. Its competing phases and elements may have used any of our builds. Put on one zero, their energies agreed within 0.13 meV per atom in nine of ten, but about one magnetic run in fifty ended in another state."}, "notes": ["The hull is built from a list of measured and predicted phases of these elements, in the same method. Most of those were relaxed by a learned potential and then loosely by DFT, which in a few left the potential's cell as it was.", "In our tests the cohesive energies of 22 transition metals missed by 0.4 eV per atom on average, and a compound carries its elements' errors in proportion.", "The states at the Fermi level are averaged over about 0.1 eV.", "A label such as Mg1 counts that element's sites, in the structure's order.", "The formation energy is relative to hcp Mg, fcc Pd (ferromagnetic in r²SCAN, unlike the real metal; the moments lower that metal by about 10 meV per Pd atom) and α-Ga.", "Our list of phases has no other structure of this formula, so none was compared."], "values": {"formation_energy_eV_per_atom": -0.245, "energy_above_hull_meV_per_atom": 49, "cohesive_energy_eV_per_atom": 2.53, "band_gap_eV": 0.0, "states_at_fermi_level_per_eV_per_atom": 0.27, "unenhanced_sommerfeld_coefficient_mJ_per_K2_per_mol_of_atoms": 0.64, "density_g_per_cm3": 4.15, "volume_Å3_per_atom": 18.46, "magnetic_order": "none", "dimensions_of_bonding": 3, "is_polar": false, "nearest_neighbours_Å": {"Mg–Pd": 2.69, "Mg–Ga": 2.78}, "neighbours": {"Mg1": "1 Pd at 2.69 Å, 5 Ga (3 at 2.86, 1 at 2.87 and 1 at 3.04 Å) and 6 Mg at 3.02 to 3.23 Å [anticuboctahedron]", "Mg2": "1 Pd at 2.69 Å, 4 Ga (1 at 2.85, 2 at 2.91 and 1 at 3.20 Å) and 7 Mg at 3.00 to 3.22 Å [anticuboctahedron]", "Mg3": "7 Ga at 2.83 to 2.99 Å and 5 Mg (2 at 2.99, 2 at 3.04 and 1 at 3.12 Å) [anticuboctahedron]", "Mg4 and Mg5": "3 Pd at 2.71 to 2.82 Å, 4 Ga at 2.78 to 3.33 Å and 5 Mg at 2.93 to 3.26 Å", "Mg6": "4 Ga (1 at 2.91, 2 at 2.96 and 1 at 3.09 Å) and 8 Mg at 3.00 to 3.26 Å [anticuboctahedron]", "Pd": "8 Mg at 2.69 to 2.82 Å, 2 Ga at 3.19 and 3.33 Å and 2 Pd at 3.21 Å [distorted anticuboctahedron]", "Ga1": "9 Mg at 2.82 to 3.12 Å, 2 Ga at 2.97 Å and 1 Pd at 3.19 Å [anticuboctahedron]", "Ga2": "8 Mg at 2.78 to 3.00 Å, 3 Ga (1 at 2.96 and 2 at 2.97 Å) and 1 Pd at 3.33 Å [anticuboctahedron]", "Ga3": "11 Mg at 2.91 to 3.33 Å and 1 Ga at 2.96 Å [anticuboctahedron]"}, "lowest_mixture_of_other_formulas": [{"formula": "Mg2Ga", "space_group": "P-62c", "share_of_atoms": 0.6, "formation_energy_eV_per_atom": -0.154, "structure_is_from": "the Materials Project"}, {"formula": "Mg2PdGa", "space_group": "P6_3/mmc", "share_of_atoms": 0.4, "formation_energy_eV_per_atom": -0.504, "structure_is_from": "OQMD"}], "energy_above_that_mixture_meV_per_atom": 49}, "structure": {"cell": {"a": 7.972, "b": 4.744, "c": 10.56, "beta": 112.41}, "sites": [["Mg", "2e", 0.0051, 0.25, 0.3358], ["Mg", "2e", 0.2324, 0.25, 0.1409], ["Mg", "2e", 0.3954, 0.25, 0.9237], ["Mg", "2e", 0.5485, 0.25, 0.6921], ["Mg", "2e", 0.7483, 0.25, 0.5094], ["Mg", "2e", 0.986, 0.25, 0.8379], ["Pd", "2e", 0.3685, 0.25, 0.4168], ["Ga", "2e", 0.1718, 0.25, 0.629], ["Ga", "2e", 0.6175, 0.25, 0.2251], ["Ga", "2e", 0.7985, 0.25, 0.0269]], "relaxed_in": "r²SCAN", "before_relaxation": {"source": "a calculated one from the Alexandria database", "space_group": "P2_1/m", "cell": {"a": 8.012, "b": 4.783, "c": 10.666, "beta": 111.5}, "sites": [["Mg", "2e", 0.0081, 0.25, 0.3349], ["Mg", "2e", 0.2322, 0.25, 0.1419], ["Mg", "2e", 0.3971, 0.25, 0.9237], ["Mg", "2e", 0.5489, 0.25, 0.6905], ["Mg", "2e", 0.7504, 0.25, 0.5115], ["Mg", "2e", 0.9887, 0.25, 0.8403], ["Pd", "2e", 0.3715, 0.25, 0.4168], ["Ga", "2e", 0.1696, 0.25, 0.6269], ["Ga", "2e", 0.619, 0.25, 0.2289], ["Ga", "2e", 0.8016, 0.25, 0.0279]]}}, "notes_on_the_results": {"notes": ["DFT reaches this structure both by itself and after a learned potential has taken the relaxation's first steps. No distortion of lower symmetry was looked for, except any that an order of spins or orbitals brings, so the crystal may be unstable against one.", "The relaxed crystal is itself among the listed phases, one from Alexandria.", "No moments survive from a start with parallel spins.", "Its electrons could fill whole bands, but these overlap the next by at least 1.73 eV."]}, "run_times": {"relaxation_and_ground_state": ["The learned potential PET-MAD, first guess at the structure, which DFT may not use (20 atoms): 19 s on 4 vCPUs (AMD EPYC).", "r²SCAN single point, 2 runs (20 atoms, 32 k-points, spin-polarised): 31 to 42 s each on 4 vCPUs (Intel Xeon).", "r²SCAN single point, 3 runs (20 atoms): from 8 s (96 k-points, spin-polarised, light settings) to 12 s (240 k-points) on 16 vCPUs, summing to 31 s.", "r²SCAN relaxation, 3 runs (20 atoms): from 15 s (96 k-points, 6 steps) to 69 s (240 k-points, 5 steps) on 16 vCPUs, summing to 1.7 min.", "r²SCAN single point with band energies (20 atoms, 120 k-points, bands at 198 k-points): 45 s on 16 vCPUs (Intel Xeon).", "Together these used 53 vCPU-minutes."]}}